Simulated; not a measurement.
{"formula": "Li2TiF6", "space_group": "P4_2/mnm", "property": "elastic stiffness", "method": {"name": "r²SCAN, from the stresses under strains of about 1% with the atoms relaxed, at 0 K", "program": "dft", "known_error": "In our tests of r²SCAN on semiconductors and insulators without moments, the bulk modulus was typically 6% from the measured one (167 crystals), and the shear modulus 4%, mostly too high (57)."}, "notes": ["The constants are the independent ones, in Voigt's notation, with x along a and y in the plane of a and b.", "The first three moduli are a polycrystal's, as Hill's means of Reuss's and Voigt's bounds, and they give the sound speeds and the Debye temperature. The hydrostatic bulk modulus is a single crystal's, in the limit of zero pressure. The minimum conductivity is Cahill's estimate of what vibrations alone would carry in the same solid fully disordered, at high temperature, and isn't the crystal's.", "An elastically stable crystal can still have unstable vibrations.", "The remaining notes are on the crystal's structure and ground state.", "The gap of a halide in r²SCAN is typically 25 to 35% too narrow, by our tests."], "structure": {"cell": {"a": 4.623, "c": 8.876}, "sites": [["Li", "4e", 0, 0, 0.3384], ["Ti", "2a", 0, 0, 0], ["F", "4f", 0.2874, 0.2874, 0], ["F", "8j", 0.3056, 0.3056, 0.3452]], "relaxed_in": "r²SCAN", "starting_structure": "a measured one from the Crystallography Open Database"}, "values": {"bulk_modulus_GPa": 57.2, "shear_modulus_GPa": 33.0, "young_modulus_GPa": 83.0, "poisson_ratio": 0.26, "elastically_stable": true, "elastic_constants_GPa": {"C11": 91.6, "C12": 53.4, "C13": 28.7, "C33": 110, "C44": 31.8, "C66": 49.1}, "density_g_per_cm3": 3.08, "hydrostatic_bulk_modulus_GPa": 57.2, "bulk_modulus_bounds_GPa": [57.2, 57.2], "shear_modulus_bounds_GPa": [31.3, 34.7], "universal_anisotropy_index": 0.54, "bulk_over_shear_modulus": 1.73, "young_moduli_along_x_y_z_GPa": [59.0, 59.0, 98.4], "linear_compressibilities_along_x_y_z_per_TPa": [5.68, 5.68, 6.14], "longitudinal_sound_speed_km_per_s": 5.73, "transverse_sound_speed_km_per_s": 3.27, "mean_sound_speed_km_per_s": 3.64, "debye_temperature_K": 494, "minimum_lattice_thermal_conductivity_W_per_m_K": 1.4}, "ground_state": {"method": "r²SCAN", "program": "dft", "energy_above_hull_meV_per_atom": 0, "magnetic_order": "none"}, "run_times": {"this_property": ["r²SCAN relaxation in a fixed cell for the elastic constants, 4 runs (18 atoms, 100 k-points): from 9 s (4 steps) to 12 s (5 steps) on 16 vCPUs (AMD EPYC), summing to 42 s.", "r²SCAN relaxation in a fixed cell for the elastic constants (18 atoms, 100 k-points, 1 step): 15 s on 4 vCPUs (AMD EPYC).", "Together these used 12 vCPU-minutes."]}}